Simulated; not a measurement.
{"formula": "CdGeN2", "space_group": "I-42d", "property": "self-trapping of a carrier as a small polaron", "of": {"carrier": "hole"}, "method": {"name": "r²SCAN supercell at one k-point, searched from several distortions in PBEsol, with the carrier's self-interaction avoided by taking its energy from an orbital of the distorted, neutral cell and its forces from a run with a twentieth of it", "program": "VASP 6.6.1, with our DFT code for the permittivities", "known_error": "In 34 cases in oxides and halides, of which only three were free holes, it agreed with measurement on whether a carrier traps itself."}, "notes": ["The remaining notes are on the crystal's structure and ground state.", "The gap in r²SCAN is typically 20 to 30% too narrow, by our tests."], "caution": "Some of these results are doubtful; see the notes after them.", "structure": {"cell": {"a": 4.92, "c": 8.624}, "sites": [["Cd", "4a", 0, 0, 0], ["Ge", "4b", 0, 0, 0.5], ["N", "8d", 0.3186, 0.25, 0.125]], "relaxed_in": "r²SCAN", "starting_structure": "a calculated one from the Materials Project"}, "values": {"trapping_energy_eV": 0.0}, "ground_state": {"method": "r²SCAN", "program": "our DFT code", "energy_above_hull_meV_per_atom": 10, "magnetic_order": "none"}, "notes_on_the_results": {"notes": ["The supercell has 64 atoms, and its images lie 9.8 Å apart. In that cell, at one mean-value k-point, away from Γ, VASP relaxed one starting distortion with PBEsol, in which it never bound the hole, and then that one with r²SCAN. In r²SCAN, at that k-point, the undistorted cell's highest filled orbital is 77% on N, 18% on Cd and 6% on Ge, counting only what lies within spheres about the atoms.", "No self-trapped hole was found. From the likeliest starting structure it spread too far to count as localised in both functionals, even when the forces that it exerts on the atoms were artificially increased. So the trapping energy is given as 0. A large polaron, wider than the cell, isn't ruled out.", "A starting distortion around a single atom was calculated for N, and for no other element. The valence-band top is mixed with Cd's 4d levels, which r²SCAN puts too high. That favours a free hole, so a hole that would trap itself may have been missed.", "The remaining notes are on the crystal's structure and ground state.", "The crystal lies 10 meV per atom above another structure of this formula, one from the Materials Project in space group Pna2_1."]}, "run_times": {"this_property": ["Our DFT code, r²SCAN single point (8 atoms, 5×5×5 k-mesh): 8 s on 4 vCPUs (AMD EPYC).", "Our DFT code, r²SCAN DFPT Γ-point phonons, permittivity and Born charges with their ground state (8 atoms, 200 k-points, 600-point k-mesh for the density and further k-points of its own for the field's response): 42 s on 16 vCPUs (AMD EPYC).", "pydefect, finite-size charge corrections, 2 runs: 2 to 4 s each on 4 vCPUs (AMD EPYC)."]}}